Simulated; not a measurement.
{"formula": "FeZrF6", "space_group": "Immm", "property": "phonon spectrum", "method": {"name": "harmonic phonons by finite displacements in r²SCAN+U", "program": "Our DFT code for the forces and phonopy 4.13 for the dynamical matrices, with our own scripts for the force constants, their interpolation and the sums", "known_error": "In our tests of r²SCAN, 11 of 136 crystals with a measured structure had an imaginary mode, and in 7 crystals whose lowest mode was at 20i to 73i cm⁻¹, VASP's lay within 9 cm⁻¹ of it. Those tests had phonopy's usual interpolation, and not this one, which hasn't been tested against measurement. It's least sure for the softest sound waves, which it can make too stiff or too soft, above all in layers, chains or molecules."}, "notes": ["The force constants are from frozen waves at 6 distinct wavevectors, on a superlattice that is at least 11 Å across.", "Its magnetic state has less symmetry than its space group, as has any distortion that comes with it, which can split modes, and where it makes two kinds of one named point, the softer is listed.", "The LO–TO splitting is from Born charges and ε∞ found by perturbation theory in our DFT code with PBEsol+U, on the crystal as relaxed in PBEsol+U, with a U of 3.5 eV on Fe, so the longitudinal modes and the highest frequency are less sure than the rest.", "The zone's boundary is listed only where a wave doubles the cell.", "A negative frequency is an imaginary one.", "Wavevectors q are in the reciprocal axes of the conventional cell.", "The remaining notes are on the crystal's structure and ground state.", "In our tests on five chlorides and bromides, the gap in r²SCAN with a U was up to 1.5 eV too narrow. We have tested no fluoride, whose gap may be several eV too narrow.", "r²SCAN+U can choose the wrong magnetic order, or give one to a crystal that really has none.", "With a U, an order of the d orbitals can distort a crystal far more than it really does."], "caution": "Some of these results are doubtful; see the notes after them.", "structure": {"cell": {"a": 5.681, "b": 5.828, "c": 8.191}, "sites": [["Fe", "2a", 0, 0, 0], ["Zr", "2c", 0.5, 0.5, 0], ["F", "4i", 0, 0, 0.255], ["F", "8n", 0.2492, 0.2553, 0]], "relaxed_in": "r²SCAN+U (U = 2.5 eV on Fe)", "starting_structure": "a calculated one from the Materials Project"}, "values": {"has_imaginary_modes": true, "most_imaginary_frequency_cm-1": -227, "most_imaginary_at": "q = (1/2, 0, 1/2)", "highest_frequency_cm-1": 653, "optical_frequencies_at_gamma_cm-1": [-25, -23, -22, 119, 124, 134, 178, 182, 190, 225, 231, 236, 251, 271, 277, 289, 489, 497, 510, 511, 651], "frequencies_at_zone_boundary_cm-1": {"q = (1/2, 0, 1/2)": [-227, 84, 89, 93, 95, 97, 132, 140, 156, 196, 198, 204, 208, 216, 223, 232, 235, 254, 265, 485, 510, 515, 639, 649], "q = (0, 1/2, 1/2)": [-214, 75, 88, 88, 93, 93, 126, 145, 157, 193, 198, 200, 201, 216, 230, 234, 235, 255, 272, 485, 503, 514, 643, 650], "q = (0, 0, 1)": [-27, 46, 54, 95, 110, 120, 139, 141, 141, 148, 151, 166, 173, 189, 190, 240, 294, 302, 313, 499, 512, 522, 592, 630], "q = (1/2, 1/2, 0)": [-22, 48, 54, 88, 115, 126, 135, 146, 150, 166, 170, 171, 185, 189, 232, 287, 294, 324, 439, 502, 514, 516, 583, 622]}, "dispersion_cm-1": {"(ζ, 0, 0)": {"ζ = 0": [-25, -23, -22, 0, 0, 0, 124, 124, 134, 182, 190, 225, 229, 231, 236, 251, 271, 279, 289, 489, 510, 511, 636, 651], "ζ = 1/4*": [-108, 24, 31, 40, 55, 86, 120, 135, 136, 185, 189, 211, 223, 223, 227, 239, 265, 279, 284, 489, 513, 513, 638, 652], "ζ = 1/2*": [-189, 52, 71, 85, 96, 108, 131, 136, 157, 173, 190, 203, 214, 215, 226, 232, 245, 263, 295, 488, 516, 518, 640, 644], "ζ = 3/4*": [-138, 55, 77, 104, 105, 112, 124, 138, 147, 162, 173, 180, 188, 199, 200, 226, 286, 289, 308, 491, 510, 521, 614, 636], "ζ = 1": [-27, 46, 54, 95, 110, 120, 139, 141, 141, 148, 151, 166, 173, 189, 190, 240, 294, 302, 313, 499, 512, 522, 592, 630]}, "(0, ζ, 0)": {"ζ = 0": [-25, -23, -22, 0, 0, 0, 119, 125, 134, 178, 190, 225, 231, 232, 236, 251, 271, 277, 291, 489, 497, 511, 644, 651], "ζ = 1/4*": [-102, 27, 29, 40, 47, 87, 115, 133, 135, 186, 187, 208, 222, 223, 227, 241, 278, 278, 280, 490, 500, 513, 645, 653], "ζ = 1/2*": [-182, 56, 69, 76, 86, 109, 127, 132, 157, 175, 187, 201, 211, 216, 222, 236, 246, 271, 296, 491, 504, 518, 642, 647], "ζ = 3/4*": [-132, 45, 80, 99, 102, 117, 122, 134, 141, 159, 164, 193, 194, 197, 201, 227, 283, 293, 309, 498, 500, 521, 615, 638], "ζ = 1": [-27, 46, 54, 95, 110, 120, 139, 141, 141, 148, 151, 166, 173, 189, 190, 240, 294, 302, 313, 499, 512, 522, 592, 630]}, "(0, 0, ζ)": {"ζ = 0": [-25, -23, -22, 0, 0, 0, 119, 124, 134, 178, 182, 225, 231, 234, 236, 251, 274, 277, 289, 489, 497, 510, 641, 651], "ζ = 1/4*": [-25, 17, 18, 32, 35, 71, 120, 126, 134, 174, 181, 223, 227, 231, 236, 240, 257, 281, 292, 493, 493, 506, 637, 650], "ζ = 1/2*": [-26, 34, 34, 72, 78, 122, 122, 132, 135, 163, 179, 188, 204, 214, 214, 238, 266, 287, 297, 489, 502, 503, 624, 642], "ζ = 3/4*": [-27, 43, 48, 104, 104, 125, 132, 136, 139, 151, 158, 165, 175, 198, 200, 240, 292, 298, 301, 494, 508, 515, 605, 634], "ζ = 1": [-27, 46, 54, 95, 110, 120, 139, 141, 141, 148, 151, 166, 173, 189, 190, 240, 294, 302, 313, 499, 512, 522, 592, 630]}}, "density_of_states": {"bin_width_cm-1": 40, "percent_of_modes": [2, 8, 12, 13, 12, 15, 6, 7, 1, 0, 0, 0, 12, 0, 0, 5, 3], "percent_imaginary": 3.3}, "mean_frequency_cm-1": null, "zero_point_energy_meV_per_atom": null, "vibrational_entropy_J_per_K_mol_atoms": null, "isochoric_heat_capacity_J_per_K_mol_atoms": null}, "ground_state": {"method": "r²SCAN+U", "program": "our DFT code", "energy_above_hull_meV_per_atom": 22, "magnetic_order": "antiferromagnetic"}, "notes_on_the_results": {"notes": ["For the interpolation, each force constant, apart from the dipoles' part, which is summed by Ewald's method, is shared among its pair's periodic images, with weights that fall as the seventh power of their distance, and the shares are then adjusted to meet Born and Huang's conditions of rotational invariance and zero stress. That leaves the modes at the superlattice's own wavevectors as they were calculated.", "There are imaginary modes at 6 of the 6 wavevectors that were calculated. The lowest calculated mode is 227i cm⁻¹ at q = (1/2, 0, 1/2). It has 99% of its kinetic energy on F, and moves the atoms mostly along b. F moves furthest. So the crystal would distort at 0 K, unless zero-point motion prevents it. Heat can make such a structure stable, which harmonic phonons can't show.", "The optical frequencies at Γ are without the shift of the longitudinal modes, which takes none above the highest.", "The sums over the modes don't count as values, since they need every mode to be real. With every imaginary mode, which is 3.3% of all, taken as a real one of the same size, the sums over the zone give a mean frequency of 249 cm⁻¹, a zero-point energy of 46.2 meV per atom, and at 298 K an entropy of 28.8 and a heat capacity of 21.5 J/(K·mol of atoms). The lowest gap in the spectrum runs from 445 to 482 cm⁻¹.", "The forces are those of its calculated antiferromagnetic order at 0 K.", "Its d or f orbitals are ordered, and how its modes split depends on which of their states the search found.", "The dispersion's lines are in the reciprocal axes of the conventional cell, and run from Γ up to the wave that doubles the primitive cell. A point with * is interpolated, which is least sure for the lowest branches, and can make a real mode imaginary, or an imaginary one real. At ζ = 0 the longitudinal modes have their shift for that direction. The moments make some equivalent directions unlike. Each line is only one of those, and its indices don't say which.", "The remaining notes are on the crystal's structure and ground state.", "The crystal's relaxation began in space group Fm-3m with 8 atoms in the primitive cell, and didn't keep that symmetry."]}, "run_times": {"this_property": ["Our DFT code, r²SCAN+U single point, 69 runs (spin-polarised): from 12 s (16 atoms, 64 k-points) to 2.2 min (32 atoms, 32 k-points) on 16 vCPUs (AMD EPYC), summing to 87 min.", "Our DFT code, PBEsol+U single point, 4 runs (16 atoms, spin-polarised): from 8 s (24 k-points, light settings) to 18 s (32 k-points) on 4 vCPUs (AMD EPYC), summing to 47 s.", "Our DFT code, PBEsol+U search for the lowest filling of the orbitals, 2 runs (16 atoms, 15 k-points, spin-polarised, light settings): 7 to 55 s each on 4 vCPUs (AMD EPYC).", "Our DFT code, PBEsol+U relaxation, 2 runs (16 atoms, spin-polarised): 13 s (32 k-points, 6 steps) and 15 s (160 k-points, 2 steps) on 16 vCPUs (AMD EPYC).", "Our DFT code, PBEsol+U single point with band energies, 2 runs (16 atoms, 160 k-points, spin-polarised): 11 s (bands at 19 k-points) and 23 s (bands at 80 k-points) on 16 vCPUs (AMD EPYC).", "Our DFT code, PBEsol+U DFPT permittivity and Born charges with their ground state (16 atoms, 32 k-points, further k-points of its own for the field's response, spin-polarised): 69 s on 16 vCPUs (AMD EPYC).", "phonopy, phonon spectrum and thermal properties from given force constants (8 atoms): 3 s on 4 vCPUs (Intel Xeon).", "phonopy, phonon spectrum and thermal properties from given force constants (8 atoms): 24 s on 1 vCPU (Intel Xeon).", "phonopy, phonon density of states from given force constants (8 atoms): 10 s on 1 vCPU (Intel Xeon).", "phonopy, phonon dispersion from given force constants (8 atoms): 1 s on 1 vCPU (Intel Xeon).", "Together these used 24 vCPU-hours."]}}